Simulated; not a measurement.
{"formula": "BaSnTeO6", "space_group": "P312", "property": "effective masses", "method": {"name": "r²SCAN without spin–orbit coupling or phonons, as the bare bands' conductivity masses, averaged over each edge's carriers at 300 K", "program": "The DFT code and BoltzTraP2 26.3.1", "known_error": "We have no test on bands as narrow as its holes', whose masses depend strongly on the functional, and whose real carriers often hop as small polarons, while in our tests the electrons' masses of 12 semiconductors were 8% off HSE06's."}, "notes": ["A carrier's mass is the harmonic mean over directions.", "The distance to the next band is the least at one k-point, among the states within 0.1 eV of the edge.", "Spin–orbit coupling on its heavy atoms can change the masses markedly.", "Coordinates of k are in the reciprocal axes of the conventional cell.", "The remaining notes are on the crystal's structure and ground state.", "The gap in r²SCAN is typically 20 to 30% too narrow, by our tests."], "structure": {"cell": {"a": 5.352, "c": 5.778}, "sites": [["Ba", "1a", 0, 0, 0], ["Sn", "1d", "1/3", "2/3", 0.5], ["Te", "1f", "2/3", "1/3", 0.5], ["O", "6l", 0.3922, 0.0184, 0.6927]], "relaxed_in": "r²SCAN", "starting_structure": "a calculated one, made by putting other elements into a structure from the Materials Project or the Crystallography Open Database and relaxing it with the learned potential PET-OMat"}, "values": {"electron_mass_mₑ": 0.48, "electron_masses_by_direction_mₑ": {"in the ab plane": 0.43, "along c": 0.61}, "electron_density_of_states_mass_mₑ": 0.47, "effective_density_of_conduction_states_at_300_K_per_cm3": 8.1e+18, "conduction_bottom_at": "Γ", "distance_to_the_next_conduction_band_eV": 2.86, "hole_mass_mₑ": 5.5, "hole_masses_by_direction_mₑ": {"in the ab plane": 6.6, "along c": 4.1}, "hole_density_of_states_mass_mₑ": 18, "effective_density_of_valence_states_at_300_K_per_cm3": 1.9e+21, "valence_top_at": "near k = (0.13, 0.13, 0.08)", "distance_to_the_next_valence_band_eV": 0.0}, "ground_state": {"method": "r²SCAN", "program": "dft", "energy_above_hull_meV_per_atom": 0, "magnetic_order": "none"}, "run_times": {"this_property": ["r²SCAN single point with band energies, 3 runs (9 atoms, 81 k-points): from 7 s (bands at 1 k-point) to 17 s (bands at 97 k-points) on 4 vCPUs (AMD EPYC), summing to 38 s.", "r²SCAN single point with band energies, 3 runs (9 atoms, 81 k-points): from 10 s to 21 s (both of those: bands at 320 k-points) on 16 vCPUs (AMD EPYC), summing to 45 s.", "BoltzTraP2, band interpolation and Boltzmann transport (9 atoms, 4 bands, 391 irreducible k-points): 6 s on 4 vCPUs (AMD EPYC).", "Together these used 15 vCPU-minutes."]}}